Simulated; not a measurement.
{"formula": "GdZrSb", "space_group": "I4/mmm", "property": "Mössbauer parameters", "of": {"nucleus": "155Gd"}, "method": {"name": "r²SCAN+rVV10", "program": "dft", "known_error": "In our tests its isomer shifts missed 17 measured ones by 0.02 mm/s on average, of a range of 0.7."}, "notes": ["The parameters are for atoms at rest. Velocities are for the γ ray of 86.5 keV. The coupling is eQVzz, for the ground level's tabulated quadrupole moment Q of +1270 mb (Stone, IAEA, INDC(NDS)-0833, 2021).", "The isomer shift is against a source in SmPd₃, from the density at the nucleus by a straight line that is fitted to the measured shifts of 17 sites. Thirteen of those sites are in closely related silicides, and none is in an oxide. In our tests on three metals, Vzz was 0.4 to 1.6 times the measured one.", "Spin–orbit coupling is left out, which can move the gradients at and beside Gd and Sb. In our tests it moved some heavy elements' by next to nothing, and Bi's in Bi₂Se₃ by over half.", "The gradients are those of the magnetic state, whose order, uneven filling of the orbitals or slight distortion can give a site a gradient or an asymmetry that the structure's symmetry forbids."], "caution": "The crystal's structure or ground state is in some doubt; see the notes after the results.", "structure": {"cell": {"a": 4.267, "c": 16.85}, "sites": [["Gd", "4e", 0, 0, 0.1787], ["Zr", "4c", 0, 0.5, 0], ["Sb", "4e", 0, 0, 0.3709]], "relaxed_in": "r²SCAN+rVV10", "starting_structure": "a calculated one from the Materials Project"}, "values": {"sites": {"Gd": {"isomer_shift_mm_per_s": 0.53, "quadrupole_coupling_mm_per_s": -3.24, "Vzz_1e21_V_per_m2": -7.35, "asymmetry": 0, "Vzz_axis": "along c (towards a neighbouring Sb)"}}}, "ground_state": {"method": "r²SCAN+rVV10", "program": "dft", "energy_above_hull_meV_per_atom": 0, "magnetic_order": "ferromagnetic", "kind_of_order_is_decided_in_this_method": false}, "notes_on_the_results": {"notes": ["No hyperfine field is given, since in our tests at Eu and Gd its contact part was 3 to 8 times the whole measured field.", "The remaining notes are on the crystal's structure and ground state.", "The magnetic order is undecided, since the lowest states are too close to rank with confidence.", "r²SCAN+rVV10 can choose the wrong magnetic order in a metal."]}, "run_times": {"this_property": ["r²SCAN+rVV10 single point with electric field gradients, 2 runs (6 atoms, spin-polarised): 23 s (1,600 k-points) and 50 s (2,700 k-points) on 16 vCPUs (AMD EPYC)."]}}